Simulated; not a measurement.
{"formula": "BaGa2Sb2", "space_group": "Pnma", "property": "Mössbauer parameters", "of": {"nucleus": "121Sb"}, "method": {"name": "r²SCAN+rVV10", "program": "dft", "known_error": "In our tests its isomer shifts missed 16 measured ones by 0.5 mm/s on average, and its quadrupole couplings missed 83 measured ones of various elements, three of them Sb's, by 10% in the median."}, "notes": ["The parameters are for atoms at rest. Velocities are for the γ ray of 37.13 keV. The coupling is eQVzz, for the ground level's tabulated quadrupole moment Q of −543 mb (Stone, IAEA, INDC(NDS)-0833, 2021). A site's number counts its element's sites in the structure's order.", "The isomer shift is against InSb, from the density at the nucleus by a straight line that is fitted to the measured shifts of 16 sites. In our tests that line put InSb itself at +0.47 mm/s, and not at zero. How well it ranks similar crystals hasn't been tested.", "Spin–orbit coupling is left out, which can move the gradients at and beside Sb. In our tests it moved some heavy elements' by next to nothing, and Bi's in Bi₂Se₃ by over half."], "caution": "The crystal's structure or ground state is in some doubt; see the notes after the results.", "structure": {"cell": {"a": 25.543, "b": 4.437, "c": 10.262}, "sites": [["Ba", "4c", 0.0382, 0.25, 0.2198], ["Ba", "4c", 0.2926, 0.25, 0.9492], ["Ga", "4c", 0.0349, 0.25, 0.6036], ["Ga", "4c", 0.0791, 0.25, 0.8214], ["Ga", "4c", 0.2848, 0.25, 0.2972], ["Ga", "4c", 0.3181, 0.25, 0.5314], ["Sb", "4c", 0.171, 0.25, 0.6995], ["Sb", "4c", 0.1857, 0.25, 0.1854], ["Sb", "4c", 0.4212, 0.25, 0.4725], ["Sb", "4c", 0.4302, 0.25, 0.9797]], "relaxed_in": "r²SCAN+rVV10", "starting_structure": "a measured one from the Crystallography Open Database"}, "values": {"sites": {"Sb1": {"isomer_shift_mm_per_s": 0.18, "quadrupole_coupling_mm_per_s": 7.27, "Vzz_1e21_V_per_m2": -16.6, "asymmetry": 0.08, "Vzz_axis": "at 47° to its shortest bond (to Ga)"}, "Sb2": {"isomer_shift_mm_per_s": 0.34, "quadrupole_coupling_mm_per_s": 7.2, "Vzz_1e21_V_per_m2": -16.4, "asymmetry": 0.3, "Vzz_axis": "at 67° to its shortest bond (to Ga)"}, "Sb3": {"isomer_shift_mm_per_s": 0.54, "quadrupole_coupling_mm_per_s": 6.22, "Vzz_1e21_V_per_m2": -14.2, "asymmetry": 0.42, "Vzz_axis": "at 62° to its shortest bond (to Ga)"}, "Sb4": {"isomer_shift_mm_per_s": 0.16, "quadrupole_coupling_mm_per_s": 3.85, "Vzz_1e21_V_per_m2": -8.77, "asymmetry": 0.8, "Vzz_axis": "at 58° to its shortest bond (to Ga)"}}, "mean_isomer_shift_mm_per_s": 0.31}, "ground_state": {"method": "r²SCAN+rVV10", "program": "dft", "energy_above_hull_meV_per_atom": 0, "magnetic_order": "none"}, "notes_on_the_results": {"notes": ["By Löwdin's projections, Sb1's valence shell holds 1.47 s and 3.41 p electrons, of which the p orbital along the axis of Vzz holds 1.27 electrons, and the two across it 1.07 each on average; Sb2's valence shell holds 1.48 s and 3.53 p electrons, of which the p orbital along the axis of Vzz holds 1.33 electrons, and the two across it 1.10 each on average; Sb3's valence shell holds 1.46 s and 3.53 p electrons, of which the p orbital along the axis of Vzz holds 1.30 electrons, and the two across it 1.12 each on average. These counts move charge from anions to cations, so they compare only between sites with like neighbours, and to about 0.03 electron. In our tests such counts followed large changes of a gradient, but not always those of about 10%. In a few test crystals an s electron was worth about −19 mm/s of shift, and a p electron +1.", "The remaining notes are on the crystal's structure and ground state.", "Learned potentials relaxed some other structures of this formula and put them higher, and DFT didn't calculate them, so one may still be lower.", "The ground state's band edges weren't searched for again with spin–orbit coupling, so its gap with that may be too wide.", "In r²SCAN+rVV10, a gap as narrow as this crystal's is often half the real one, or less."]}, "run_times": {"this_property": ["r²SCAN+rVV10 single point with electric field gradients (40 atoms, 36 k-points): 45 s on 16 vCPUs (AMD EPYC).", "r²SCAN+rVV10 single point (40 atoms, 36 k-points): 72 s on 16 vCPUs (AMD EPYC).", "Together these used 31 vCPU-minutes."]}}